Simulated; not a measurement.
{"title": "Diffusion of Ru through Rh, by vacancies", "series": ["Guests in Rh, on the host's site", "Ru in elemental metals, on the host's site"], "method": "Plane-wave PAW DFT in our DFT code, in a neutral periodic cell of the ideal crystal, of fixed size, at 0 K, with no zero-point energy or spin–orbit coupling. The learned potential PET-OMat-S 1.0 proposed starting structures, and gives none of the values. r²SCAN relaxed them with quicker settings: a 2×2×2 k-mesh, a smearing of 0.2 eV, coarser grids, larger cores for a host's late metals, and plane waves that fade out around 390 eV. r²SCAN's energies are single points at those structures, on a 6×6×6 mesh (interpolated from a coarser one) with that cutoff at 450 eV and a search for lower electronic and magnetic states, and are extrapolated from a smearing of 0.1 eV to none. PBEsol, RPBE and optB86b-vdW gave single points on the coarse mesh, with spin only where r²SCAN has moments and with those structures stretched to each one's own lattice, and take r²SCAN's correction for the mesh.", "search": "The potential found 3 forms and tried 27 paths between them. r²SCAN then made 4 relaxations, screened the saddles that could matter by single points, and made 3 climbing-image elastic bands, from bent starts. No saddle's vibrations were calculated. The search allows one vacancy, within 4.9 Å of the guest, and at most one host atom on a wrong site, so it leaves out clusters of vacancies. This is diffusion through the perfect lattice, while in a real film grain boundaries are often much faster.", "definitions": "The migration barrier is the highest saddle of the lowest path found on which the guest can travel without end, over the defect's lowest form. The pair has to travel as a whole, so the vacancy must also get round the guest, or leave it and come back. A binding energy is positive where the two attract. The activation energies are the highest saddle over the lone guest on its site, with and without the cost of making the vacancy, and hold at low temperature while few guests are paired. But where a vacancy costs less than the binding energy, most guests on these sites are paired in equilibrium, so the one with equilibrium vacancies counts from the pair, and equals the migration barrier. Clusters aren't allowed for. A guest that prefers another sort of site has to pay that difference too. A removed host atom joins the host. A relaxation volume is by how much the defect would swell a free crystal, and directions are on the conventional cell's three axes.", "known_errors": "Against measurements, the main method's activation energies were 7% off on average (0.23 eV, and at worst 32% too low, for Pt in Pt) for self-diffusion in 9 metals, and 6% off on average (0.22 eV, and at worst 17% too high, for Al in Zr) for 14 solutes in Ni, W, Ti and Zr. Differences between guests in one host were off by 0.28 eV, which is 74% of their mean size, and 10 of the 11 over 0.3 eV had the right sign. That misses our mark for the differences. The barrier wasn't checked apart from the other terms. In tests, a final mesh 1.6 times as dense moved 9 barriers by 0.01 eV on average (0.4% of their size, and 0.03 eV at most), and 21 vacancies' formation energies by 0.03 eV on average (1.4% of their size, and 0.13 eV at most). Cells of twice the size moved 14 barriers by 0.09 eV on average (3.0% of their size, and 0.39 eV at most), and 12 vacancies' formation energies by 0.07 eV on average (2.3% of their size, and 0.29 eV at most). VASP in our DFT code's place moved 7 barriers by 0.01 eV on average (0.3% of their size, and 0.02 eV at most), and 4 vacancies' formation energies by 0.01 eV on average (0.3% of their size, and 0.02 eV at most). The search can miss a lower path or form. Of 53 routes that a test searched again, twice as hard and with other potentials, 4 ended with a saddle or a resting form over 0.1 eV lower, and 2 with one that much higher, by up to 23% of the barrier. Binding energies are less sure in proportion. The denser mesh moved 7 of them by 0.03 eV on average (9% of their size, and 0.06 eV at most), and the larger cells moved 10 by 0.04 eV (10%, and 0.14 eV at most).", "host": {"name": "Rh", "structure": "face-centred cubic", "space_group": "Fm-3m (225)", "r²SCAN lattice constants, Å": [3.801, 3.801, 3.801], "r²SCAN bulk modulus, GPa": 280, "supercell": "108 sites, at least 11.4 Å from their images"}, "values": {"migration barrier, eV": {"r²SCAN": 2.08, "PBEsol": 2.38, "RPBE": 2.01, "optB86b-vdW": 2.2}, "vacancy's formation energy, eV": {"r²SCAN": 1.84, "PBEsol": 2.17, "RPBE": 1.76, "optB86b-vdW": 2.04}, "activation energy with equilibrium vacancies, eV": {"r²SCAN": 3.93, "PBEsol": 4.55, "RPBE": 3.76, "optB86b-vdW": 4.24}, "binding energy of the lowest pair, eV": {"r²SCAN": 0.0, "PBEsol": 0.0, "RPBE": 0.0, "optB86b-vdW": 0.0}, "activation energy at a fixed concentration of vacancies, eV": {"r²SCAN": 2.08, "PBEsol": 2.38, "RPBE": 2.0, "optB86b-vdW": 2.2}, "r²SCAN binding energy of a pair 4.66 Å apart, eV": -0.03, "the path's highest hop that moves the guest": {"in which": "the guest moves 2.66 Å", "its top over the lowest pair, eV": {"r²SCAN": 2.08, "PBEsol": 2.38, "RPBE": 2.01, "optB86b-vdW": 2.2}}, "directions": "That barrier is for travel in all three dimensions.", "agreement": "r²SCAN, PBEsol, RPBE and optB86b-vdW put the migration barrier from 2.01 to 2.38 eV, a spread of 18% of r²SCAN's value."}, "rates": {"about": "Each is log₁₀ of a rate in s⁻¹, as ν exp(−E/kT) with that functional's energy. ν is 3.6 THz, the frequency in a sine-shaped well of the limiting hop's r²SCAN height, length and mass. That leaves out the entropy and the number of equivalent hops, which can add two or more decades, and an error of 0.1 eV is 0.75 decades at 400 °C.", "one pair's passages over the highest saddle": {"100 °C": {"r²SCAN": -15.6, "PBEsol": -19.6, "RPBE": -14.6, "optB86b-vdW": -17.1}, "400 °C": {"r²SCAN": -3.0, "PBEsol": -5.2, "RPBE": -2.5, "optB86b-vdW": -3.9}, "800 °C": {"r²SCAN": 2.8, "PBEsol": 1.4, "RPBE": 3.1, "optB86b-vdW": 2.2}}, "one guest atom's, with equilibrium vacancies": {"100 °C": {"r²SCAN": -40.5, "PBEsol": -48.9, "RPBE": -38.2, "optB86b-vdW": -44.7}, "400 °C": {"r²SCAN": -16.8, "PBEsol": -21.5, "RPBE": -15.6, "optB86b-vdW": -19.2}, "800 °C": {"r²SCAN": -5.9, "PBEsol": -8.8, "RPBE": -5.1, "optB86b-vdW": -7.4}}}, "the lowest form, in r²SCAN": {"form": "The guest is on a site of Rh, 0.02 Å from its centre. Empty site: Rh (3.8 Å from the guest).", "guest's nearest atoms' distances, Å": {"Rh": [2.66, 2.66, 2.66, 2.66, 2.67, 2.67, 2.67, 2.67, 2.69, 2.69, 2.69, 2.69]}, "guest's Bader charge, e": 0.23, "guest's Bader volume, Å³": 13.4, "guest's moment, μB": 0.0, "relaxation volume, Å³": -5.2, "atoms around the guest (x y z from it, Å)": "Rh 0.00 -1.90 1.86; Rh 0.00 -1.90 -1.86; Rh -1.86 -1.90 0.00; Rh 1.86 -1.90 0.00; Rh -1.89 0.02 1.89; Rh 1.89 0.02 1.89; Rh -1.89 0.02 -1.89; Rh 1.89 0.02 -1.89; Rh 0.00 1.91 1.89; Rh 1.89 1.91 0.00; Rh 0.00 1.91 -1.89; Rh -1.89 1.91 0.00"}, "the highest saddle, in r²SCAN": {"on a hop in which": "the guest moves 2.66 Å", "guest's nearest atoms' distances, Å": {"Rh": [2.45, 2.45, 2.45, 2.45, 2.91, 2.91, 2.91, 2.91]}, "guest's Bader charge, e": 0.38, "guest's Bader volume, Å³": 16.0, "guest's moment, μB": 1.69, "relaxation volume, Å³": -1.4, "guest's moment in the other methods, μB": {"PBEsol": 0.0, "RPBE": 0.93, "optB86b-vdW": 0.0}, "atoms around the guest (x y z from it, Å)": "Rh -0.98 0.98 2.03; Rh 0.98 -0.98 2.02; Rh -0.98 0.98 -2.03; Rh 0.98 -0.98 -2.03; Rh -2.77 0.89 0.00; Rh -0.89 2.77 0.00; Rh 0.89 -2.77 0.00; Rh 2.77 -0.89 0.00"}, "path": {"about": "Energies here are r²SCAN's with the quicker settings, over form A, which is the lowest with the final ones. These hops can be repeated without end, and each round advances the guest by 1.34 Å along [1 0 -1] on average.", "forms": {"A": {"energy, eV": 0.0, "form": "The guest is on a site of Rh, 0.02 Å from its centre. Empty site: Rh (3.8 Å from the guest)."}, "B": {"energy, eV": 0.03, "form": "The guest is on a site of Rh, 0.0 Å from its centre. Empty site: Rh (4.7 Å from the guest)."}, "C": {"energy, eV": 0.06, "form": "The guest is on a site of Rh, 0.01 Å from its centre. Empty site: Rh (2.7 Å from the guest)."}}, "hops": [{"from": "A", "to": "B", "in which": "an atom of Rh moves 2.6 Å", "top, eV": 1.75}, {"from": "B", "to": "C", "in which": "an atom of Rh moves 2.62 Å", "top, eV": 1.82}, {"from": "C", "to": "C", "in which": "the guest moves 2.66 Å", "top, eV": 1.99}, {"from": "C", "to": "B", "in which": "an atom of Rh moves 2.62 Å", "top, eV": 1.82}, {"from": "B", "to": "A", "in which": "an atom of Rh moves 2.6 Å", "top, eV": 1.75}]}, "run_times": ["r²SCAN relaxation of the perfect supercell, in our DFT code (108 atoms): 53 s on 16 vCPUs (AMD EPYC).", "r²SCAN single points at the full cutoff, on the fine mesh with a search for lower electronic states, and on the coarse mesh, in our DFT code, 8 runs (107 to 108 atoms): 487 to 825 s each on 16 vCPUs (AMD EPYC).", "single points in PBEsol, RPBE, optB86b-vdW, in our DFT code, 4 runs (107 to 108 atoms): 174 to 2,907 s each on 8 vCPUs (AMD EPYC).", "relaxations of a reference crystal or molecule in each functional, in our DFT code, 4 runs (1 to 2 atoms): 6 to 13 s each on 8 vCPUs (AMD EPYC).", "a search for forms and paths with the learned potential PET-OMat-S 1.0, which only proposes structures (107 atoms): 214 s on 8 vCPUs (Intel Xeon).", "a stretch of the search for the lowest path, which is many r²SCAN relaxations and elastic bands, in our DFT code (107 atoms): 2,540 s on 16 vCPUs (AMD EPYC).", "a search for single sites' forms with the learned potential PET-OMat-S 1.0, which only proposes structures, 2 runs (107 to 108 atoms): 29 to 76 s each on 4 vCPUs (AMD EPYC, Intel Xeon).", "r²SCAN relaxations of one site, in our DFT code, 2 runs (107 to 108 atoms): 56 to 124 s each on 8 vCPUs (AMD EPYC)."]}